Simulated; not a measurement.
{"formula": "AgCu3In4Te8", "space_group": "P1", "property": "effective masses", "method": {"name": "r²SCAN+rVV10 without spin–orbit coupling or phonons, as the bare bands' conductivity masses, averaged over each edge's carriers at 300 K", "program": "The DFT code and BoltzTraP2 26.3.1", "known_error": "In our tests against HSE06 with spin–orbit coupling, r²SCAN's mean masses were 8% off for the electrons of 12 semiconductors and 13% off for the holes of nine, which were mostly too light."}, "notes": ["A carrier's mass is the harmonic mean over directions.", "The distance to the next band is the least at one k-point, among the states within 0.1 eV of the edge.", "A density-of-states mass gives the effective density of states at 300 K, and can lie under the conductivity mass where a band isn't parabolic.", "Spin–orbit coupling on its heavy atoms can change the masses markedly.", "The calculated cell is nearly 2 copies of a smaller one. That folds the bands, so the next band can be the same one, brought from another wavevector.", "The remaining notes are on the crystal's structure and ground state.", "The ground state's two gaps alone don't show whether spin–orbit coupling has inverted the bands.", "r²SCAN+rVV10 puts Cu's and Ag's filled d levels too high, so such a compound's gap is typically 0.6 to 1.1 eV too narrow, and can close.", "With spin–orbit coupling a gap in r²SCAN+rVV10 is usually too narrow, unless the bands are inverted, so it needn't be nearer the real one than the gap without."], "values": {"electron_mass_mₑ": 0.065, "electron_masses_by_direction_mₑ": {"along a": 0.062, "along [01−1]": 0.063, "at 27° from [1−1−1]": 0.07}, "electron_density_of_states_mass_mₑ": 0.058, "effective_density_of_conduction_states_at_300_K_per_cm3": 3.5e+17, "distance_to_the_next_conduction_band_eV": 1.01, "hole_mass_mₑ": 0.52, "hole_masses_by_direction_mₑ": {"at 21° from [11−1]": 0.5, "at 27° from [1−10]": 0.52, "at 10° from [011]": 0.55}, "hole_density_of_states_mass_mₑ": 1.3, "effective_density_of_valence_states_at_300_K_per_cm3": 3.9e+19, "distance_to_the_next_valence_band_eV": 0.0}, "structure": {"cell": {"a": 6.255, "b": 7.669, "c": 11.719, "alpha": 77.33, "beta": 74.52, "gamma": 65.94}, "sites": [["Ag", "1a", 0, 0, 0], ["Cu", "1a", -0.002, 0.5024, 0.4978], ["Cu", "1a", 0.7463, 0.1274, 0.3798], ["Cu", "1a", 0.7517, 0.6254, 0.8675], ["In", "1a", 0.2471, 0.3764, 0.1273], ["In", "1a", 0.2506, 0.8768, 0.6197], ["In", "1a", 0.5002, 0.2561, 0.7444], ["In", "1a", 0.4981, 0.7466, 0.2529], ["Te", "1a", 0.0875, 0.813, 0.4357], ["Te", "1a", 0.1013, 0.3305, 0.9322], ["Te", "1a", 0.3682, 0.2085, 0.5452], ["Te", "1a", 0.4005, 0.6872, 0.0475], ["Te", "1a", 0.6386, 0.064, 0.1994], ["Te", "1a", 0.6573, 0.5658, 0.6828], ["Te", "1a", 0.8674, 0.9218, 0.8163], ["Te", "1a", 0.8731, 0.4206, 0.3301]], "relaxed_in": "r²SCAN+rVV10", "starting_structure": "a calculated one from the Materials Project"}, "ground_state": {"method": "r²SCAN+rVV10", "program": "dft", "energy_above_hull_meV_per_atom": 2, "magnetic_order": "none"}, "run_times": {"this_property": ["r²SCAN+rVV10 single point with band energies, 5 runs (16 atoms, 60 k-points): from 45 s (bands at 62 k-points) to 1.8 min (bands at 298 k-points) on 16 vCPUs (AMD EPYC), summing to 6.5 min.", "BoltzTraP2, band interpolation and Boltzmann transport (16 atoms, 4 bands, 595 irreducible k-points): 5 s on 4 vCPUs (AMD EPYC).", "Together these used 1.7 vCPU-hours."]}}